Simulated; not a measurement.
{"formula": "K3Na3CuBr8", "space_group": "C2/m", "property": "refractive index and optical absorption", "method": {"name": "r²SCAN+rVV10 by independent particles, moved to HSE06's gap, without excitons, local fields, phonons or spin–orbit coupling", "program": "dft", "known_error": "We have no test on magnets, and in our tests on 54 other crystals with direct gaps over 1.2 eV, it missed the refractive index measured below the gap by 3% on average."}, "notes": ["The onsets share the error of HSE06's gap. In our tests on 44 magnetic insulators of 3d metals, HSE06 missed the measured gap, mostly an edge of absorption, by 0.7 eV on average, and was usually too wide.", "The remaining notes are on the crystal's structure and ground state.", "Without a U, the gap in r²SCAN+rVV10 of a compound with moments on an open d shell can be several times too narrow.", "r²SCAN+rVV10 can choose the wrong magnetic order, or give one to a crystal that really has none."], "caution": "Some of these results are doubtful; see the notes after them.", "structure": {"cell": {"a": 14.567, "b": 8.513, "c": 8.865, "beta": 123.27}, "sites": [["K", "2a", 0, 0, 0], ["K", "4e", 0.25, 0.25, 0], ["Na", "2d", 0, 0.5, 0.5], ["Na", "4f", 0.25, 0.25, 0.5], ["Cu", "2c", 0, 0, 0.5], ["Br", "4i", 0.2006, 0, 0.6868], ["Br", "4i", 0.2594, 0, 0.2785], ["Br", "8j", 0.0092, 0.2337, 0.2926]], "relaxed_in": "r²SCAN+rVV10", "starting_structure": "a calculated one from the Alexandria database"}, "values": {"refractive_index_at_long_wavelengths": 1.7, "electronic_permittivity": 2.87, "refractive_index_at_589_nm": 1.77, "refractive_index_at_589_nm_by_polarisation": {"nearly perpendicular to the ab plane": 1.76, "along b": 1.77, "at 8° from a": 1.8}, "birefringence_at_long_wavelengths": 0.027, "birefringence_at_589_nm": 0.047, "abbe_number": null, "onset_of_direct_absorption_at_1_per_μm_eV": 2.41, "onset_above_band_gap_eV": 0.54, "onset_of_direct_absorption_at_10_per_μm_eV": 2.89, "direct_absorption_at_589_nm_per_μm": 0.52, "efficiency_of_an_ideal_solar_cell_0.5_μm_thick_by_direct_absorption_percent": 12.3}, "ground_state": {"method": "r²SCAN+rVV10", "program": "dft", "energy_above_hull_meV_per_atom": 52, "magnetic_order": "antiferromagnetic"}, "notes_on_the_results": {"notes": ["Every transition is moved up by 1.45 eV, which makes the least direct gap 1.88 eV, as in HSE06. That is also its band gap, to within 0.02 eV.", "The transition across r²SCAN+rVV10's least direct gap is forbidden or nearly so: its Kane energy 2|p|²/m is under 0.01 eV. No transition at that point up to 3.0 eV higher has a mean Kane energy of 1 eV.", "Direct absorption that is under 1 per μm, but can still matter in a thick piece, begins at the least direct gap of 1.88 eV.", "Some polarisation reaches 1 per μm at 2.08 eV, and at 2.55 eV all of them do, a spread of 0.47 eV. The first polarisation lies at 46° from c and the last at 48° from c, 2° apart. In between, the strongest absorption falls back to 0.27 per μm, at 2.18 eV.", "Up to 9 eV, the mean ε₂, smoothed by 0.1 eV, has peaks of 0.88 at 2.9 eV, 0.46 at 3.8 eV and 1.7 at 4.7 eV.", "Light of 589 nm lies above the direct gap, so the index there is the real part of a complex one, which we haven't tested and which can change fast with the wavelength. The mean index rises by 0.1986 from 656 to 486 nm, for an Abbe number of 3.9, which doesn't count, since the crystal absorbs at or near those wavelengths.", "Sunlight (AM1.5G) offers 17.7 mA/cm² above the band gap of 1.87 eV, of which a film 500 nm thick on a mirror, with no reflection at its front, absorbs 8.6. With only the radiative loss of a perfect absorber with that gap, a film's efficiency would be 12.3%. That is as uncertain as the absorption near the edge.", "The shift exceeds the gap that it corrects, so the strength of the absorption near the edge is uncertain. Where that absorption is strong, the index is uncertain too, even at long wavelengths. In a magnet one shift for all transitions is crude, and those within an ion's own shell, which colour many such crystals, are missing.", "The remaining notes are on the crystal's structure and ground state.", "The crystal's relaxation began in space group R-3m with 15 atoms in the primitive cell, and didn't keep that symmetry.", "Against the structure on which the magnetic orders were first compared, the lowest one's relaxation shifts atoms by up to 0.19 Å."]}, "run_times": {"this_property": ["HSE06 single point with band energies (30 atoms, 9 k-points, bands at 6 k-points, spin-polarised): 1.9 min on 32 vCPUs (Intel Xeon).", "r²SCAN+rVV10 single point with independent-particle optics (30 atoms, 128 k-points, 289 bands, k·p interpolation between the k-points, spin-polarised): 9.1 min on 16 vCPUs (Intel Xeon).", "r²SCAN+rVV10 single point with independent-particle optics (30 atoms, 128 k-points, 1 k-point for the optics, 39 empty bands, spin-polarised): 2.4 min on 16 vCPUs (Intel Xeon).", "Together these used 4.0 vCPU-hours."]}}